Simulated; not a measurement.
{"subject": "A step of wet etching: the Si–O bond of SiF₃–OSi(OSiH₃)₃, attacked in water by HF₂⁻, with 3 further water molecules", "context": "The cluster is a free molecule that stands for one site of SiO₂, with no lattice to hold it. The etchant is met in buffered and dilute HF. Clusters and etchants are crossed systematically, so this needn't be a workable etch, and one step's rate isn't a film's etch rate.", "cluster_smiles": "F[Si:1](F)(F)[O:2][Si](O[SiH3])(O[SiH3])O[SiH3]", "etchant_smiles": "[F-:3].F", "numbered_atoms": "1 is the centre, 2 leaves it, and 3 or an atom like it attacks. Protons on N, O, S and halogens are free to move, so the names are of the starting forms.", "total_charge": -1, "method": {"search": "A learned potential (OrbMol-v2), with a correction for the solvent that we fitted to DFT, searched at random for the complexes, intermediates and saddles, with protons passing directly or by way of the other molecules. It kept only paths on which the named etchant breaks the named bond, though a water may bind the centre too, and which leave the cluster's other bonds whole. So an attack by another of the molecules, on another bond or on a capping group may be faster. Most of that search ran on a quicker network that we taught to copy the potential, which then refined the lowest. All structures are closed shells, so no path by way of radicals, or of the solid's own electrons and holes, was searched.", "structures_and_vibrations": "B3LYP-D4 in PySCF, in a C-PCM continuum of water with SMD's radii (but at least 2 Å for metals), then converged the lowest candidates, followed each saddle downhill to both its ends by relaxations in short steps, and gave the vibrations, by differences of its forces. Its basis is def2-SVP on H to F, and def2-TZVP on heavier atoms without the main groups' f functions, with diffuse functions on N, chalcogens and halogens. Every structure, vibration and energy here is from DFT or beyond. ", "energies": "Final energies are single points by PySCF, in the def2-TZVPD basis with density fitting, in SMD's continuum of water at 25 °C, with SMD18's radii for Br and I and at least 2 Å for each metal. Elements past Kr have def2's scalar-relativistic core potentials, and there is no other relativity, no spin–orbit coupling and no counterpoise correction. The second continuum is C-PCM, with 1.2 times the van der Waals radii (1.32 Å for H, and at least 2.4 Å for metals) and no surface tensions. The values in a vacuum are on the same structures. There most ions with two or more negative charges don't bind their last electrons, which only the basis holds in. CCSD(T) is a composite estimate of its basis limit in a vacuum, with ωB97M-V's solvation energy added: Hartree–Fock in quadruple zeta, MP2's correlation extrapolated from triple and quadruple zeta (both by PySCF), and Psi4's DLPNO-CCSD(T) less its local MP2 in triple zeta, with its normal cut-offs, but for a tight one on pairs and looser ones on triples. The bases are jun-cc-pV(n+d)Z for H, B to F and Al to Cl, cc-pwCVnZ for the d block, and aug-cc-pwCVnZ less its highest diffuse shell for the heavier p block, with core potentials from Cu on. The d block's outer cores and the heavier p block's d shells are correlated, and other cores are frozen. On 14 small reactions of ours, the local approximation was 0.014 eV (0.6% of their mean size) from canonical CCSD(T) on average, and at most 0.04 eV (3%), and bound every complex a little too weakly.", "charges_and_bond_orders": "Charges, Wiberg's bond orders (both in intrinsic atomic orbitals) and frontier levels are ωB97M-V's in SMD. Atoms are numbered by their lines in that point's own structure, and angles are in degrees.", "free_energies": "A free energy adds to each method's energy the zero-point and thermal terms of a rigid rotor and harmonic oscillator, with Grimme's free-rotor entropy for soft modes, at 1 mol/L. Each state is the lowest arrangement that was found for it, with no symmetry number or entropy of conformers, so values are for one bond. Changes of conformer and of hydrogen bonds, the moves of protons away from an intermediate's centre or within the reactants' and products' complexes, and a metal's uptake of water are all taken to be fast.", "barriers_and_rates": "The barrier is the largest rise in free energy along the path, from the separate reactants, their complex, or any intermediate that is reached before that rise's top. B3LYP-D4, with estimated thermal terms, judges which minima off the path are so reached. But where such a minimum seemed deep enough to raise the barrier, and its way in lay within about 30 kJ/mol of that top, ωB97M-V at 25 °C settles it for all methods. Every method's barrier is along the path that is lowest by ωB97M-V, which needn't be its own lowest. Rates are Eyring's, with no tunnelling or recrossing. The continuum is that of pure water at 25 °C at every temperature, which is a rough stand-in for a hot or concentrated bath, and its own entropy is counted in the energy. Bringing molecules together costs a gas's entropy here, so a barrier from the separate reactants probably grows too fast with temperature, by roughly 15 kJ/mol in 100 K, and these rates give no reliable activation energy."}, "known_errors": "These calculations missed their check against measurements, in every method. On 31 measured rates of molecules in water, ωB97M-V's barriers are 13 kJ/mol (17%) off on average, which is over a hundredfold in rate. It orders 49 of 53 clearly different pairs of molecules' rates rightly, but its differences are about as far off as the measured ones are large. Against 19 etch rates of Si, Ge and their compounds, each taken as one site's barrier, it's 27 kJ/mol (30%) off, and orders only 16 of 21 clear pairs rightly, so it doesn't predict selectivities. Its 22 activation energies are 30 kJ/mol (51%) too low on average. No molecule tested an oxidation, fluoride's attack on Si, or any bond of Si or Ge but Si–O, and nothing tested HfO₂, ZrO₂, a low-k film or any III–V compound but AlN. For Si–O bonds, ωB97M-V's barriers are 13 kJ/mol (19%) too high on average for four methylsiloxanes with H₃O⁺ and OH⁻, but 30 (30%) too low against six etch rates of silica. In our own tests, three new searches in place of the one, with an earlier and less thorough way of following them up, moved 102 barriers by 4 kJ/mol (6%) on average, 13 of them by over 10, and by at most 26. Converging and vibrating the structures again in a triple-zeta basis on every atom moved 21 smaller cases' barriers by 1.2 kJ/mol (1.4%) on average, and by at most 4. The forces leave out the grid's response. Adding it, on a finer grid, moved 34 structures' free energies by 0.3 kJ/mol on average (0.4% of a typical barrier), and by at most 3.", "separate_reactants": {"about": "The zero of every level is the cluster alone at 1 mol/L, and the etchant together with its waters at 1 mol/L, each in the continuum. The etchant's waters are arranged as in a further search, for forms with fewer hydrogen bonds, whose softer vibrations lower the free energy. ", "cluster": {"centre": "Si2", "centre's_charge": 2.15, "centre's_neighbours": [{"atoms": "Si2–O5", "group": "O(Si), which leaves", "length_ang": 1.575, "bond_order": 0.79, "charge": -1.02, "hydrogen_bonds_accepted": 0}, {"atoms": "Si2–F1", "group": "F", "length_ang": 1.583, "bond_order": 0.67, "charge": -0.56, "hydrogen_bonds_accepted": 0, "angle_from_the_leaving_atom": 112}, {"atoms": "Si2–F3", "group": "F", "length_ang": 1.584, "bond_order": 0.66, "charge": -0.56, "hydrogen_bonds_accepted": 0, "angle_from_the_leaving_atom": 112}, {"atoms": "Si2–F4", "group": "F", "length_ang": 1.583, "bond_order": 0.67, "charge": -0.56, "hydrogen_bonds_accepted": 0, "angle_from_the_leaving_atom": 112}], "highest_filled_eV": -11.067, "lowest_empty_eV": 0.544}, "etchant_with_its_waters": {"molecules": "HF₂⁻ + 3 H₂O", "highest_filled_eV": -11.33, "imaginary_modes_counted_as_real_per_cm": ["52i"]}}, "mechanism": "associative: the centre takes a new group, and the bond breaks afterwards", "lowest_path_found": [{"point": "the reactants' complex", "molecules": "Si₅H₉O₄F₃ + HF₂⁻ + 3 H₂O", "free_energy_at_25_C_kJ_per_mol": {"ωB97M-V": 33.0, "PBE0-D3(BJ)": 39.5, "r²SCAN-D4": 27.2, "LC-ωPBE-D3(BJ)": 40.4, "ωB97M-V in C-PCM": 34.7}, "energy_without_thermal_terms_by_ωB97M-V_kJ_per_mol": -39.0, "centre": "Si2", "centre's_charge": 2.12, "centre's_neighbours": [{"atoms": "Si2–O5", "group": "O(Si), which leaves", "length_ang": 1.578, "bond_order": 0.77, "charge": -1.0, "hydrogen_bonds_accepted": 0}, {"atoms": "Si2–F1", "group": "F", "length_ang": 1.588, "bond_order": 0.66, "charge": -0.57, "hydrogen_bonds_accepted": 0, "angle_from_the_leaving_atom": 110}, {"atoms": "Si2–F3", "group": "F", "length_ang": 1.58, "bond_order": 0.67, "charge": -0.56, "hydrogen_bonds_accepted": 0, "angle_from_the_leaving_atom": 116}, {"atoms": "Si2–F4", "group": "F", "length_ang": 1.589, "bond_order": 0.65, "charge": -0.57, "hydrogen_bonds_accepted": 0, "angle_from_the_leaving_atom": 112}]}, {"point": "held point 1", "what": "No lower saddle was found for this part, in which Si2–F13 forms. In its place this is the structure relaxed with Si2–F13 held apart, from which DFT falls to the bonded side when it's let go.", "force_left_on_that_bond_eV_per_ang": 0.07, "free_energy_at_25_C_kJ_per_mol": {"ωB97M-V": 33.9, "PBE0-D3(BJ)": 34.6, "r²SCAN-D4": 26.2, "LC-ωPBE-D3(BJ)": 38.2, "ωB97M-V in C-PCM": 36.3}, "energy_without_thermal_terms_by_ωB97M-V_kJ_per_mol": -40.5, "centre": "Si2", "centre's_charge": 2.15, "centre's_neighbours": [{"atoms": "Si2–O5", "group": "O(Si), which leaves", "length_ang": 1.579, "bond_order": 0.78, "charge": -1.01, "hydrogen_bonds_accepted": 0}, {"atoms": "Si2–F1", "group": "F", "length_ang": 1.587, "bond_order": 0.66, "charge": -0.57, "hydrogen_bonds_accepted": 0, "angle_from_the_leaving_atom": 110}, {"atoms": "Si2–F3", "group": "F", "length_ang": 1.581, "bond_order": 0.67, "charge": -0.56, "hydrogen_bonds_accepted": 0, "angle_from_the_leaving_atom": 112}, {"atoms": "Si2–F4", "group": "F", "length_ang": 1.583, "bond_order": 0.66, "charge": -0.56, "hydrogen_bonds_accepted": 0, "angle_from_the_leaving_atom": 113}, {"atoms": "Si2–F13", "group": "F", "length_ang": 3.278, "bond_order": 0, "charge": -0.62, "hydrogen_bonds_accepted": 2, "angle_from_the_leaving_atom": 75}]}, {"point": "intermediate 1", "what": "an adduct", "molecules": "Si₅H₉O₄F₄⁻ + HF + 3 H₂O", "free_energy_at_25_C_kJ_per_mol": {"ωB97M-V": -19.9, "PBE0-D3(BJ)": -14.8, "r²SCAN-D4": -25.7, "LC-ωPBE-D3(BJ)": -11.9, "ωB97M-V in C-PCM": -19.1}, "energy_without_thermal_terms_by_ωB97M-V_kJ_per_mol": -114.4, "centre": "Si2", "centre's_charge": 2.05, "centre's_neighbours": [{"atoms": "Si2–O5", "group": "O(Si), which leaves", "length_ang": 1.654, "bond_order": 0.67, "charge": -1.01, "hydrogen_bonds_accepted": 0}, {"atoms": "Si2–F1", "group": "F", "length_ang": 1.63, "bond_order": 0.6, "charge": -0.6, "hydrogen_bonds_accepted": 0, "angle_from_the_leaving_atom": 121}, {"atoms": "Si2–F3", "group": "F", "length_ang": 1.699, "bond_order": 0.51, "charge": -0.62, "hydrogen_bonds_accepted": 0, "angle_from_the_leaving_atom": 92}, {"atoms": "Si2–F4", "group": "F", "length_ang": 1.707, "bond_order": 0.5, "charge": -0.61, "hydrogen_bonds_accepted": 1, "angle_from_the_leaving_atom": 90}, {"atoms": "Si2–F14", "group": "F", "length_ang": 1.628, "bond_order": 0.61, "charge": -0.6, "hydrogen_bonds_accepted": 0, "angle_from_the_leaving_atom": 120}], "imaginary_modes_counted_as_real_per_cm": ["14i"]}, {"point": "saddle 1", "what": "Between the two ends of its descents, Si2–F14 forms and H31 moves from F14 to O16.", "unstable_mode_per_cm": "43i", "that_mode_mostly_changes": ["Si2–F14"], "free_energy_at_25_C_kJ_per_mol": {"ωB97M-V": -3.9, "PBE0-D3(BJ)": 7.4, "r²SCAN-D4": -7.9, "LC-ωPBE-D3(BJ)": 6.4, "ωB97M-V in C-PCM": -3.9}, "energy_without_thermal_terms_by_ωB97M-V_kJ_per_mol": -96.3, "centre": "Si2", "centre's_charge": 2.03, "centre's_neighbours": [{"atoms": "Si2–O5", "group": "O(Si), which leaves", "length_ang": 1.695, "bond_order": 0.61, "charge": -1.0, "hydrogen_bonds_accepted": 1}, {"atoms": "Si2–F1", "group": "F", "length_ang": 1.652, "bond_order": 0.58, "charge": -0.61, "hydrogen_bonds_accepted": 0, "angle_from_the_leaving_atom": 150}, {"atoms": "Si2–F3", "group": "F", "length_ang": 1.632, "bond_order": 0.58, "charge": -0.6, "hydrogen_bonds_accepted": 0, "angle_from_the_leaving_atom": 106}, {"atoms": "Si2–F4", "group": "F", "length_ang": 1.671, "bond_order": 0.54, "charge": -0.63, "hydrogen_bonds_accepted": 0, "angle_from_the_leaving_atom": 89}, {"atoms": "Si2–F13", "group": "F", "length_ang": 1.689, "bond_order": 0.52, "charge": -0.61, "hydrogen_bonds_accepted": 0, "angle_from_the_leaving_atom": 89}, {"atoms": "Si2–F14", "group": "FH", "length_ang": 2.791, "bond_order": 0.06, "charge": -0.56, "hydrogen_bonds_accepted": 0, "angle_from_the_leaving_atom": 78}], "other_changing_bonds": [{"atoms": "F14–H31", "length_ang": 1.01, "bond_order": 0.56}, {"atoms": "O16–H31", "length_ang": 1.424, "bond_order": 0.26}]}, {"point": "intermediate 2", "what": "an adduct", "molecules": "Si₅H₉O₄F₅²⁻ + H₃O⁺ + 2 H₂O", "free_energy_at_25_C_kJ_per_mol": {"ωB97M-V": -27.4, "PBE0-D3(BJ)": -14.8, "r²SCAN-D4": -35.6, "LC-ωPBE-D3(BJ)": -17.5, "ωB97M-V in C-PCM": -18.7}, "energy_without_thermal_terms_by_ωB97M-V_kJ_per_mol": -131.0, "centre": "Si2", "centre's_charge": 1.98, "centre's_neighbours": [{"atoms": "Si2–O5", "group": "O(Si), which leaves", "length_ang": 1.745, "bond_order": 0.54, "charge": -1.02, "hydrogen_bonds_accepted": 0}, {"atoms": "Si2–F1", "group": "F", "length_ang": 1.703, "bond_order": 0.51, "charge": -0.65, "hydrogen_bonds_accepted": 0, "angle_from_the_leaving_atom": 177}, {"atoms": "Si2–F3", "group": "F", "length_ang": 1.702, "bond_order": 0.5, "charge": -0.65, "hydrogen_bonds_accepted": 0, "angle_from_the_leaving_atom": 92}, {"atoms": "Si2–F4", "group": "F", "length_ang": 1.736, "bond_order": 0.46, "charge": -0.61, "hydrogen_bonds_accepted": 1, "angle_from_the_leaving_atom": 89}, {"atoms": "Si2–F13", "group": "F", "length_ang": 1.711, "bond_order": 0.49, "charge": -0.63, "hydrogen_bonds_accepted": 0, "angle_from_the_leaving_atom": 92}, {"atoms": "Si2–F14", "group": "F", "length_ang": 1.741, "bond_order": 0.46, "charge": -0.61, "hydrogen_bonds_accepted": 1, "angle_from_the_leaving_atom": 90}]}, {"point": "saddle 2", "what": "Between the two ends of its descents, H28 moves from O15 to O5.", "unstable_mode_per_cm": "480i", "that_mode_mostly_changes": ["O15–H28", "O5–H28"], "free_energy_at_25_C_kJ_per_mol": {"ωB97M-V": -38.6, "PBE0-D3(BJ)": -25.9, "r²SCAN-D4": -47.8, "LC-ωPBE-D3(BJ)": -29.7, "ωB97M-V in C-PCM": -34.0}, "energy_without_thermal_terms_by_ωB97M-V_kJ_per_mol": -131.6, "note": "By ωB97M-V, with the thermal terms, it lies under a neighbouring minimum, and so is no barrier from that side.", "centre": "Si2", "centre's_charge": 2.0, "centre's_neighbours": [{"atoms": "Si2–O5", "group": "OH(Si), which leaves", "length_ang": 1.855, "bond_order": 0.42, "charge": -0.91, "hydrogen_bonds_accepted": 0}, {"atoms": "Si2–F1", "group": "F", "length_ang": 1.685, "bond_order": 0.53, "charge": -0.64, "hydrogen_bonds_accepted": 0, "angle_from_the_leaving_atom": 179}, {"atoms": "Si2–F3", "group": "F", "length_ang": 1.691, "bond_order": 0.51, "charge": -0.64, "hydrogen_bonds_accepted": 0, "angle_from_the_leaving_atom": 89}, {"atoms": "Si2–F4", "group": "F", "length_ang": 1.696, "bond_order": 0.51, "charge": -0.65, "hydrogen_bonds_accepted": 0, "angle_from_the_leaving_atom": 88}, {"atoms": "Si2–F13", "group": "F", "length_ang": 1.699, "bond_order": 0.5, "charge": -0.62, "hydrogen_bonds_accepted": 0, "angle_from_the_leaving_atom": 88}, {"atoms": "Si2–F14", "group": "F", "length_ang": 1.721, "bond_order": 0.48, "charge": -0.62, "hydrogen_bonds_accepted": 1, "angle_from_the_leaving_atom": 88}], "other_changing_bonds": [{"atoms": "O5–H28", "length_ang": 1.204, "bond_order": 0.41}, {"atoms": "O15–H28", "length_ang": 1.208, "bond_order": 0.42}]}, {"point": "intermediate 3", "what": "an adduct", "molecules": "Si₅H₁₀O₄F₅⁻ + 3 H₂O", "free_energy_at_25_C_kJ_per_mol": {"ωB97M-V": -39.5, "PBE0-D3(BJ)": -23.4, "r²SCAN-D4": -43.5, "LC-ωPBE-D3(BJ)": -28.1, "ωB97M-V in C-PCM": -37.6}, "energy_without_thermal_terms_by_ωB97M-V_kJ_per_mol": -136.8, "centre": "Si2", "centre's_charge": 2.01, "centre's_neighbours": [{"atoms": "Si2–O5", "group": "OH(Si), which leaves", "length_ang": 1.908, "bond_order": 0.37, "charge": -0.85, "hydrogen_bonds_accepted": 0}, {"atoms": "Si2–F1", "group": "F", "length_ang": 1.684, "bond_order": 0.52, "charge": -0.64, "hydrogen_bonds_accepted": 0, "angle_from_the_leaving_atom": 87}, {"atoms": "Si2–F3", "group": "F", "length_ang": 1.674, "bond_order": 0.54, "charge": -0.64, "hydrogen_bonds_accepted": 0, "angle_from_the_leaving_atom": 179}, {"atoms": "Si2–F4", "group": "F", "length_ang": 1.714, "bond_order": 0.49, "charge": -0.61, "hydrogen_bonds_accepted": 1, "angle_from_the_leaving_atom": 87}, {"atoms": "Si2–F13", "group": "F", "length_ang": 1.686, "bond_order": 0.52, "charge": -0.64, "hydrogen_bonds_accepted": 0, "angle_from_the_leaving_atom": 88}, {"atoms": "Si2–F14", "group": "F", "length_ang": 1.692, "bond_order": 0.5, "charge": -0.62, "hydrogen_bonds_accepted": 0, "angle_from_the_leaving_atom": 86}]}, {"point": "held point 2", "what": "No lower saddle was found for this part, in which Si2–O5 breaks. In its place this is the structure relaxed with Si2–O5 held apart, from which DFT falls to the bonded side when it's let go.", "force_left_on_that_bond_eV_per_ang": 0.02, "free_energy_at_25_C_kJ_per_mol": {"ωB97M-V": -19.8, "PBE0-D3(BJ)": -9.0, "r²SCAN-D4": -22.6, "LC-ωPBE-D3(BJ)": -6.6, "ωB97M-V in C-PCM": -14.0}, "energy_without_thermal_terms_by_ωB97M-V_kJ_per_mol": -110.6, "centre": "Si2", "centre's_charge": 2.09, "centre's_neighbours": [{"atoms": "Si2–O5", "group": "OH(Si), which leaves", "length_ang": 3.369, "bond_order": 0, "charge": -0.92, "hydrogen_bonds_accepted": 0}, {"atoms": "Si2–F1", "group": "F", "length_ang": 1.632, "bond_order": 0.6, "charge": -0.6, "hydrogen_bonds_accepted": 0, "angle_from_the_leaving_atom": 66}, {"atoms": "Si2–F3", "group": "F", "length_ang": 1.692, "bond_order": 0.52, "charge": -0.61, "hydrogen_bonds_accepted": 1, "angle_from_the_leaving_atom": 87}, {"atoms": "Si2–F4", "group": "F", "length_ang": 1.674, "bond_order": 0.55, "charge": -0.64, "hydrogen_bonds_accepted": 0, "angle_from_the_leaving_atom": 89}, {"atoms": "Si2–F13", "group": "F", "length_ang": 1.626, "bond_order": 0.6, "charge": -0.6, "hydrogen_bonds_accepted": 0, "angle_from_the_leaving_atom": 178}, {"atoms": "Si2–F14", "group": "F", "length_ang": 1.632, "bond_order": 0.59, "charge": -0.58, "hydrogen_bonds_accepted": 0, "angle_from_the_leaving_atom": 64}]}, {"point": "the products' complex", "molecules": "Si₄H₁₀O₄ + SiH₂OF₅⁻ + 2 H₂O", "free_energy_at_25_C_kJ_per_mol": {"ωB97M-V": -45.2, "PBE0-D3(BJ)": -29.5, "r²SCAN-D4": -47.0, "LC-ωPBE-D3(BJ)": -33.4, "ωB97M-V in C-PCM": -37.8}, "energy_without_thermal_terms_by_ωB97M-V_kJ_per_mol": -140.7, "centre": "Si2", "centre's_charge": 2.01, "centre's_neighbours": [{"atoms": "Si2–O5", "group": "OH(Si), which leaves", "length_ang": 3.814, "bond_order": 0, "charge": -0.89, "hydrogen_bonds_accepted": 1}, {"atoms": "Si2–F1", "group": "F", "length_ang": 1.69, "bond_order": 0.52, "charge": -0.65, "hydrogen_bonds_accepted": 0}, {"atoms": "Si2–F3", "group": "F", "length_ang": 1.682, "bond_order": 0.53, "charge": -0.64, "hydrogen_bonds_accepted": 0}, {"atoms": "Si2–F4", "group": "F", "length_ang": 1.715, "bond_order": 0.48, "charge": -0.62, "hydrogen_bonds_accepted": 1}, {"atoms": "Si2–F13", "group": "F", "length_ang": 1.694, "bond_order": 0.51, "charge": -0.62, "hydrogen_bonds_accepted": 0}, {"atoms": "Si2–F14", "group": "F", "length_ang": 1.688, "bond_order": 0.52, "charge": -0.65, "hydrogen_bonds_accepted": 0}, {"atoms": "Si2–O17", "group": "OH₂", "length_ang": 1.889, "bond_order": 0.4, "charge": -0.71, "hydrogen_bonds_accepted": 0}]}], "barrier": {"at_25_C_kJ_per_mol": {"ωB97M-V": 33.9, "PBE0-D3(BJ)": 39.5, "r²SCAN-D4": 27.2, "LC-ωPBE-D3(BJ)": 40.4, "ωB97M-V in C-PCM": 36.3}, "range_over_the_methods_kJ_per_mol": 13.2, "that_range_as_percent_of_ωB97M-V's_barrier": 39, "by_ωB97M-V_it_runs": "from the separate reactants to held point 1", "its_parts_by_ωB97M-V_kJ_per_mol": {"energy_in_a_vacuum": -60.0, "the_continuum": 19.5, "zero_point_energy": 8.8, "thermal_enthalpy": -5.2, "minus_T_times_entropy": 70.9}, "the_same_rise_by_the_structures'_B3LYP-D4_kJ_per_mol": 30.5}, "rates": [{"celsius": 25, "barrier_by_ωB97M-V_kJ_per_mol": 33.9, "log10_of_the_rate_per_second_with_1_mol_per_L_of_etchant": {"ωB97M-V": 6.9, "PBE0-D3(BJ)": 5.9, "r²SCAN-D4": 8.0, "LC-ωPBE-D3(BJ)": 5.7, "ωB97M-V in C-PCM": 6.4}, "log10_of_the_dilute_rate_constant_from_the_separate_reactants_by_ωB97M-V_L_per_mol_s": 6.9}, {"celsius": 80, "barrier_by_ωB97M-V_kJ_per_mol": 46.4, "log10_of_the_rate_per_second_with_1_mol_per_L_of_etchant": {"ωB97M-V": 6.0, "PBE0-D3(BJ)": 5.3, "r²SCAN-D4": 7.1, "LC-ωPBE-D3(BJ)": 5.1, "ωB97M-V in C-PCM": 5.6}}], "another_path": {"mechanism": "associative: the centre takes a new group, and the bond breaks afterwards", "points": ["the reactants' complex", {"point": "saddle 3", "what": "Between the two ends of its descents, Si2–O17 forms.", "unstable_mode_per_cm": "49i", "that_mode_mostly_changes": ["Si2–O17"], "free_energy_at_25_C_kJ_per_mol": {"ωB97M-V": 43.0, "PBE0-D3(BJ)": 49.2, "r²SCAN-D4": 37.8, "LC-ωPBE-D3(BJ)": 49.9, "ωB97M-V in C-PCM": 44.3}, "energy_without_thermal_terms_by_ωB97M-V_kJ_per_mol": -36.7, "centre": "Si2", "centre's_charge": 2.1, "centre's_neighbours": [{"atoms": "Si2–O5", "group": "O(Si), which leaves", "length_ang": 1.586, "bond_order": 0.76, "charge": -1.0, "hydrogen_bonds_accepted": 0}, {"atoms": "Si2–F1", "group": "F", "length_ang": 1.605, "bond_order": 0.63, "charge": -0.59, "hydrogen_bonds_accepted": 0, "angle_from_the_leaving_atom": 105}, {"atoms": "Si2–F3", "group": "F", "length_ang": 1.585, "bond_order": 0.66, "charge": -0.56, "hydrogen_bonds_accepted": 0, "angle_from_the_leaving_atom": 118}, {"atoms": "Si2–F4", "group": "F", "length_ang": 1.591, "bond_order": 0.65, "charge": -0.57, "hydrogen_bonds_accepted": 0, "angle_from_the_leaving_atom": 115}, {"atoms": "Si2–O17", "group": "OH₂", "length_ang": 2.539, "bond_order": 0.14, "charge": -0.78, "hydrogen_bonds_accepted": 0, "angle_from_the_leaving_atom": 82}]}, {"point": "intermediate 4", "what": "an adduct", "molecules": "Si₅H₁₁O₅F₃ + HF₂⁻ + 2 H₂O", "free_energy_at_25_C_kJ_per_mol": {"ωB97M-V": 3.1, "PBE0-D3(BJ)": 0.8, "r²SCAN-D4": -9.8, "LC-ωPBE-D3(BJ)": 1.8, "ωB97M-V in C-PCM": 0.5}, "energy_without_thermal_terms_by_ωB97M-V_kJ_per_mol": -73.2, "centre": "Si2", "centre's_charge": 2.03, "centre's_neighbours": [{"atoms": "Si2–O5", "group": "O(Si), which leaves", "length_ang": 1.653, "bond_order": 0.68, "charge": -1.02, "hydrogen_bonds_accepted": 0}, {"atoms": "Si2–F1", "group": "F", "length_ang": 1.632, "bond_order": 0.61, "charge": -0.59, "hydrogen_bonds_accepted": 0, "angle_from_the_leaving_atom": 118}, {"atoms": "Si2–F3", "group": "F", "length_ang": 1.677, "bond_order": 0.53, "charge": -0.64, "hydrogen_bonds_accepted": 0, "angle_from_the_leaving_atom": 92}, {"atoms": "Si2–F4", "group": "F", "length_ang": 1.699, "bond_order": 0.5, "charge": -0.62, "hydrogen_bonds_accepted": 0, "angle_from_the_leaving_atom": 92}, {"atoms": "Si2–O16", "group": "OH₂", "length_ang": 1.711, "bond_order": 0.59, "charge": -0.74, "hydrogen_bonds_accepted": 0, "angle_from_the_leaving_atom": 122}], "imaginary_modes_counted_as_real_per_cm": ["9i", "4i"]}, {"point": "saddle 4", "what": "Between the two ends of its descents, H29 moves from O16 to O15.", "unstable_mode_per_cm": "503i", "that_mode_mostly_changes": ["O16–H29", "O15–H29"], "free_energy_at_25_C_kJ_per_mol": {"ωB97M-V": 3.4, "PBE0-D3(BJ)": -1.0, "r²SCAN-D4": -11.4, "LC-ωPBE-D3(BJ)": 0.7, "ωB97M-V in C-PCM": 5.2}, "energy_without_thermal_terms_by_ωB97M-V_kJ_per_mol": -71.3, "centre": "Si2", "centre's_charge": 2.02, "centre's_neighbours": [{"atoms": "Si2–O5", "group": "O(Si), which leaves", "length_ang": 1.657, "bond_order": 0.66, "charge": -1.02, "hydrogen_bonds_accepted": 0}, {"atoms": "Si2–F1", "group": "F", "length_ang": 1.638, "bond_order": 0.6, "charge": -0.6, "hydrogen_bonds_accepted": 0, "angle_from_the_leaving_atom": 118}, {"atoms": "Si2–F3", "group": "F", "length_ang": 1.687, "bond_order": 0.52, "charge": -0.65, "hydrogen_bonds_accepted": 0, "angle_from_the_leaving_atom": 93}, {"atoms": "Si2–F4", "group": "F", "length_ang": 1.701, "bond_order": 0.5, "charge": -0.63, "hydrogen_bonds_accepted": 0, "angle_from_the_leaving_atom": 93}, {"atoms": "Si2–O16", "group": "OH", "length_ang": 1.694, "bond_order": 0.62, "charge": -0.79, "hydrogen_bonds_accepted": 1, "angle_from_the_leaving_atom": 119}], "other_changing_bonds": [{"atoms": "O15–H29", "length_ang": 1.202, "bond_order": 0.42}, {"atoms": "O16–H29", "length_ang": 1.208, "bond_order": 0.41}], "other_imaginary_modes_counted_as_real_per_cm": ["2i"]}, {"point": "intermediate 5", "what": "an adduct", "molecules": "Si₅H₁₀O₅F₃⁻ + 2 HF + 2 H₂O", "free_energy_at_25_C_kJ_per_mol": {"ωB97M-V": 1.0, "PBE0-D3(BJ)": 4.0, "r²SCAN-D4": -6.9, "LC-ωPBE-D3(BJ)": 5.5, "ωB97M-V in C-PCM": 1.6}, "energy_without_thermal_terms_by_ωB97M-V_kJ_per_mol": -93.6, "centre": "Si2", "centre's_charge": 2.0, "centre's_neighbours": [{"atoms": "Si2–O5", "group": "O(Si), which leaves", "length_ang": 1.664, "bond_order": 0.66, "charge": -1.02, "hydrogen_bonds_accepted": 0}, {"atoms": "Si2–F1", "group": "F", "length_ang": 1.639, "bond_order": 0.6, "charge": -0.6, "hydrogen_bonds_accepted": 0, "angle_from_the_leaving_atom": 119}, {"atoms": "Si2–F3", "group": "F", "length_ang": 1.685, "bond_order": 0.52, "charge": -0.65, "hydrogen_bonds_accepted": 0, "angle_from_the_leaving_atom": 91}, {"atoms": "Si2–F4", "group": "F", "length_ang": 1.728, "bond_order": 0.48, "charge": -0.63, "hydrogen_bonds_accepted": 0, "angle_from_the_leaving_atom": 91}, {"atoms": "Si2–O17", "group": "OH", "length_ang": 1.677, "bond_order": 0.68, "charge": -0.88, "hydrogen_bonds_accepted": 1, "angle_from_the_leaving_atom": 120}]}, {"point": "saddle 5", "what": "Between the two ends of its descents, Si2–F13 forms, H27 moves from O15 to F14, H28 moves from F13 to O15, H30 moves from O16 to O17 and H31 moves from F14 to O16.", "unstable_mode_per_cm": "110i", "that_mode_mostly_changes": ["Si2–F13", "O15–H28"], "free_energy_at_25_C_kJ_per_mol": {"ωB97M-V": 30.2, "PBE0-D3(BJ)": 34.7, "r²SCAN-D4": 19.0, "LC-ωPBE-D3(BJ)": 35.9, "ωB97M-V in C-PCM": 31.0}, "energy_without_thermal_terms_by_ωB97M-V_kJ_per_mol": -58.0, "centre": "Si2", "centre's_charge": 1.97, "centre's_neighbours": [{"atoms": "Si2–O5", "group": "O(Si), which leaves", "length_ang": 1.709, "bond_order": 0.58, "charge": -1.02, "hydrogen_bonds_accepted": 0}, {"atoms": "Si2–F1", "group": "F", "length_ang": 1.687, "bond_order": 0.54, "charge": -0.64, "hydrogen_bonds_accepted": 0, "angle_from_the_leaving_atom": 166}, {"atoms": "Si2–F3", "group": "F", "length_ang": 1.686, "bond_order": 0.53, "charge": -0.61, "hydrogen_bonds_accepted": 0, "angle_from_the_leaving_atom": 90}, {"atoms": "Si2–F4", "group": "F", "length_ang": 1.658, "bond_order": 0.55, "charge": -0.63, "hydrogen_bonds_accepted": 0, "angle_from_the_leaving_atom": 98}, {"atoms": "Si2–F13", "group": "FH", "length_ang": 2.281, "bond_order": 0.17, "charge": -0.54, "hydrogen_bonds_accepted": 0, "angle_from_the_leaving_atom": 86}, {"atoms": "Si2–O17", "group": "OH", "length_ang": 1.722, "bond_order": 0.61, "charge": -0.87, "hydrogen_bonds_accepted": 1, "angle_from_the_leaving_atom": 88}], "other_changing_bonds": [{"atoms": "F13–H28", "length_ang": 1.071, "bond_order": 0.48}, {"atoms": "F14–H31", "length_ang": 1.075, "bond_order": 0.47}, {"atoms": "O15–H28", "length_ang": 1.298, "bond_order": 0.34}, {"atoms": "O16–H31", "length_ang": 1.293, "bond_order": 0.35}, {"atoms": "O17–H30", "length_ang": 1.558, "bond_order": 0.17}], "other_imaginary_modes_counted_as_real_per_cm": ["39i"]}, {"point": "intermediate 6", "what": "an adduct", "molecules": "Si₅H₁₁O₅F₄⁻ + HF + 2 H₂O", "free_energy_at_25_C_kJ_per_mol": {"ωB97M-V": -23.7, "PBE0-D3(BJ)": -10.1, "r²SCAN-D4": -28.6, "LC-ωPBE-D3(BJ)": -15.5, "ωB97M-V in C-PCM": -22.2}, "energy_without_thermal_terms_by_ωB97M-V_kJ_per_mol": -123.9, "centre": "Si2", "centre's_charge": 1.98, "centre's_neighbours": [{"atoms": "Si2–O5", "group": "O(Si), which leaves", "length_ang": 1.75, "bond_order": 0.53, "charge": -1.0, "hydrogen_bonds_accepted": 1}, {"atoms": "Si2–F1", "group": "F", "length_ang": 1.68, "bond_order": 0.53, "charge": -0.63, "hydrogen_bonds_accepted": 0, "angle_from_the_leaving_atom": 95}, {"atoms": "Si2–F3", "group": "F", "length_ang": 1.69, "bond_order": 0.52, "charge": -0.64, "hydrogen_bonds_accepted": 0, "angle_from_the_leaving_atom": 172}, {"atoms": "Si2–F4", "group": "F", "length_ang": 1.704, "bond_order": 0.5, "charge": -0.62, "hydrogen_bonds_accepted": 0, "angle_from_the_leaving_atom": 90}, {"atoms": "Si2–F13", "group": "F", "length_ang": 1.688, "bond_order": 0.51, "charge": -0.65, "hydrogen_bonds_accepted": 0, "angle_from_the_leaving_atom": 89}, {"atoms": "Si2–O17", "group": "OH₂", "length_ang": 1.932, "bond_order": 0.37, "charge": -0.7, "hydrogen_bonds_accepted": 0, "angle_from_the_leaving_atom": 87}]}, {"point": "saddle 6", "what": "Between the two ends of its descents, Si2–O17 breaks.", "unstable_mode_per_cm": "86i", "that_mode_mostly_changes": ["Si2–O17"], "free_energy_at_25_C_kJ_per_mol": {"ωB97M-V": -4.0, "PBE0-D3(BJ)": 8.0, "r²SCAN-D4": -6.8, "LC-ωPBE-D3(BJ)": 6.3, "ωB97M-V in C-PCM": -0.7}, "energy_without_thermal_terms_by_ωB97M-V_kJ_per_mol": -94.7, "centre": "Si2", "centre's_charge": 2.04, "centre's_neighbours": [{"atoms": "Si2–O5", "group": "O(Si), which leaves", "length_ang": 1.691, "bond_order": 0.62, "charge": -1.0, "hydrogen_bonds_accepted": 1}, {"atoms": "Si2–F1", "group": "F", "length_ang": 1.63, "bond_order": 0.59, "charge": -0.6, "hydrogen_bonds_accepted": 0, "angle_from_the_leaving_atom": 109}, {"atoms": "Si2–F3", "group": "F", "length_ang": 1.646, "bond_order": 0.59, "charge": -0.6, "hydrogen_bonds_accepted": 0, "angle_from_the_leaving_atom": 145}, {"atoms": "Si2–F4", "group": "F", "length_ang": 1.695, "bond_order": 0.51, "charge": -0.61, "hydrogen_bonds_accepted": 0, "angle_from_the_leaving_atom": 89}, {"atoms": "Si2–F13", "group": "F", "length_ang": 1.674, "bond_order": 0.54, "charge": -0.63, "hydrogen_bonds_accepted": 0, "angle_from_the_leaving_atom": 89}, {"atoms": "Si2–O17", "group": "OH₂", "length_ang": 2.993, "bond_order": 0.06, "charge": -0.81, "hydrogen_bonds_accepted": 0, "angle_from_the_leaving_atom": 76}]}, "intermediate 1", "saddle 1", "intermediate 2", "saddle 2", "intermediate 3", "held point 2", "the products' complex"], "barrier_at_25_C_kJ_per_mol": {"ωB97M-V": 43.0, "PBE0-D3(BJ)": 49.2, "r²SCAN-D4": 37.8, "LC-ωPBE-D3(BJ)": 49.9, "ωB97M-V in C-PCM": 44.3}}, "net_reaction": {"about": "That bond's reaction with the neutral reagent, between separate molecules in the continuum with no explicit water, each at 1 mol/L but for water, which is pure. Against eight measured equilibria, ωB97M-V's net reactions are 28 kJ/mol (109%) too favourable for the four in which HF replaces a borate's OH, and 6 (47%) off on average for the rest. Against the NBS tables (Wagman et al., J. Phys. Chem. Ref. Data 11, Suppl. 2, 1982), ωB97M-V in SMD hydrates a lone HF 14 kJ/mol (43%) too weakly, and a water 4 kJ/mol (16%) too strongly, which by itself makes the side with HF too high.", "smiles": "F + F[Si](F)(F)O[Si](O[SiH3])(O[SiH3])O[SiH3] >> F[Si](F)(F)F + O[Si](O[SiH3])(O[SiH3])O[SiH3]", "free_energy_at_25_C_kJ_per_mol": {"ωB97M-V": -16.5, "PBE0-D3(BJ)": -14.3, "r²SCAN-D4": -19.6, "LC-ωPBE-D3(BJ)": -10.8, "CCSD(T)": -17.5, "ωB97M-V in C-PCM": -13.8}, "energy_without_thermal_terms_by_ωB97M-V_kJ_per_mol": -4.5}, "other_saddles_or_held_points": {"about": "These are the structures' own B3LYP-D4 energies, with no thermal terms, above the reactants' complex. None is on the paths above.", "list": [{"between": ["intermediate 6", "an adduct"], "is_a_saddle": true, "energy_kJ_per_mol": -46.4, "changing_bonds_ang": ["O–H 1.17", "F–H 1.51", "O–H 1.25"]}, {"between": ["intermediate 6", "an adduct"], "is_a_saddle": true, "energy_kJ_per_mol": -45.3, "changing_bonds_ang": ["O–H 1.20", "F–H 1.23", "O–H 1.02", "O–H 1.22", "O–H 1.57", "O–H 1.13"]}, {"between": ["the products' complex", "an adduct"], "is_a_saddle": true, "energy_kJ_per_mol": -32.4, "changing_bonds_ang": ["Si–O 2.69"]}, {"between": ["an adduct", "an adduct"], "is_a_saddle": true, "energy_kJ_per_mol": -32.3, "changing_bonds_ang": ["O–H 1.27", "O–H 1.15"]}, {"between": ["the products' complex", "an adduct"], "is_a_saddle": true, "energy_kJ_per_mol": -28.9, "changing_bonds_ang": ["Si–O 2.78", "F–H 1.04", "O–H 1.35"]}, {"between": ["intermediate 5", "an adduct"], "is_a_saddle": true, "energy_kJ_per_mol": -12.8, "changing_bonds_ang": ["Si–F 2.24", "F–H 1.08", "O–H 1.28"]}, {"between": ["intermediate 6", "intermediate 4"], "is_a_saddle": true, "energy_kJ_per_mol": -12.7, "changing_bonds_ang": ["Si–F 2.80"]}, {"between": ["the reactants' complex", "intermediate 5"], "is_a_saddle": true, "energy_kJ_per_mol": 13.9, "changing_bonds_ang": ["Si–O 2.90"]}]}, "starts_in_the_search": 8266, "doubts": ["Some of these results are doubtful; see the notes after them."], "series": ["SiF₃ bound to another Si through O, in which what changes is the group that leaves", "SiF₃–OSi(OSiH₃)₃ with each etchant"], "structures_ang": {"the separate cluster": ["F -1.234 0.571 3.240", "Si 0.135 0.261 2.510", "F 1.061 1.532 2.694", "F 0.820 -0.930 3.297", "O -0.087 -0.101 0.993", "Si -0.043 -0.088 -0.649", "O -0.627 1.321 -1.163", "Si -1.271 2.797 -0.791", "O 1.485 -0.266 -1.119", "Si 3.072 -0.450 -0.695", "O -0.945 -1.302 -1.184", "Si -1.932 -2.596 -0.898", "H -2.650 2.862 -1.323", "H -0.432 3.845 -1.413", "H -1.283 2.957 0.684", "H 3.536 -1.778 -1.153", "H 3.189 -0.346 0.780", "H 3.858 0.620 -1.348", "H -3.249 -2.328 -1.519", "H -2.084 -2.783 0.564", "H -1.317 -3.797 -1.507"], "the reactants' complex": ["F 3.562 -0.809 -0.427", "Si 2.260 -1.201 0.394", "F 1.970 -2.720 0.070", "F 2.716 -1.116 1.914", "O 1.092 -0.189 0.078", "Si -0.212 0.741 0.369", "O -0.316 1.084 1.938", "Si 0.438 1.395 3.375", "O -1.546 -0.007 -0.127", "Si -2.719 -0.023 -1.296", "O 0.017 2.098 -0.497", "Si -0.237 3.739 -0.456", "F 1.554 -1.466 -2.613", "F -0.564 -2.274 -2.343", "O 1.668 1.215 -2.867", "O -1.320 -3.433 -0.093", "O -0.081 -2.226 2.044", "H -0.273 2.516 4.028", "H 0.369 0.184 4.224", "H 1.851 1.761 3.124", "H -2.142 0.350 -2.606", "H -3.319 -1.371 -1.338", "H -3.756 0.969 -0.921", "H 0.115 4.253 0.887", "H 0.632 4.339 -1.490", "H -1.661 4.020 -0.750", "H 0.501 -1.863 -2.471", "H 1.620 0.238 -2.761", "H 1.165 1.563 -2.112", "H -1.044 -4.360 -0.154", "H -1.018 -3.017 -0.939", "H -0.765 -1.738 2.523", "H -0.558 -2.654 1.292"], "held point 1": ["F 0.416 -4.002 1.352", "Si 0.312 -2.461 1.716", "F -0.866 -2.343 2.764", "F 1.667 -2.091 2.446", "O 0.052 -1.602 0.417", "Si 0.479 -0.584 -0.797", "O -0.801 0.332 -1.168", "Si -2.299 0.278 -1.888", "O 0.915 -1.481 -2.060", "Si 1.166 -2.943 -2.783", "O 1.665 0.369 -0.312", "Si 3.183 0.866 0.088", "F 0.110 0.639 2.763", "F 1.083 2.552 1.985", "O -2.826 2.930 0.773", "O -2.448 0.489 2.092", "O -0.211 3.128 -0.291", "H -2.609 1.640 -2.366", "H -2.253 -0.676 -3.020", "H -3.297 -0.169 -0.891", "H 2.532 -2.952 -3.354", "H 0.164 -3.119 -3.858", "H 1.027 -4.019 -1.775", "H 4.156 0.122 -0.748", "H 3.440 0.579 1.515", "H 3.298 2.313 -0.188", "H 0.612 1.598 2.366", "H -1.937 3.081 0.383", "H -2.734 2.064 1.231", "H -2.540 -0.251 1.474", "H -1.487 0.507 2.327", "H -0.275 2.259 -0.722", "H 0.305 2.947 0.530"], "intermediate 1": ["F -0.539 3.001 -1.202", "Si 0.753 2.026 -1.395", "F 1.295 2.463 0.156", "F 0.203 1.656 -2.967", "O 0.679 0.427 -0.980", "Si 0.801 -0.383 0.417", "O 2.274 -0.288 1.075", "Si 3.687 0.555 1.202", "O 0.482 -1.943 0.089", "Si 0.870 -3.442 0.686", "O -0.318 0.150 1.478", "Si -0.466 1.298 2.671", "F -3.545 1.383 -1.308", "F 2.112 2.648 -2.041", "O -2.190 0.340 -2.995", "O -1.883 -1.991 -1.679", "O -2.970 -0.663 0.504", "H 4.082 1.085 -0.122", "H 4.715 -0.394 1.688", "H 3.535 1.661 2.173", "H -0.005 -4.418 0.003", "H 2.293 -3.736 0.398", "H 0.636 -3.470 2.148", "H -1.308 0.707 3.735", "H -1.131 2.498 2.117", "H 0.868 1.643 3.208", "H -2.348 -1.636 -0.882", "H -2.117 -0.426 0.912", "H -1.996 -0.554 -2.598", "H -1.324 0.798 -3.059", "H -0.966 -2.091 -1.367", "H -2.954 0.966 -2.052", "H -3.224 0.129 -0.012"], "saddle 1": ["F 1.168 -1.646 3.475", "Si 0.048 -1.280 2.318", "F -1.379 -1.397 3.101", "F 0.127 -2.870 1.811", "O -0.334 -0.836 0.728", "Si -0.710 0.587 0.041", "O -1.965 1.297 0.771", "Si -3.107 1.372 1.952", "O 0.555 1.620 0.024", "Si 1.230 2.781 0.998", "O -1.089 0.268 -1.499", "Si -0.959 0.716 -3.077", "F 0.309 0.348 2.685", "F 2.570 -1.153 1.128", "O -0.421 -2.870 -1.187", "O 2.639 -0.115 -1.072", "O 1.678 -2.007 -2.685", "H -3.863 0.100 2.010", "H -2.474 1.645 3.262", "H -4.028 2.480 1.606", "H 2.423 2.230 1.676", "H 0.241 3.264 1.986", "H 1.641 3.898 0.115", "H -1.120 -0.495 -3.912", "H -2.024 1.695 -3.403", "H 0.369 1.326 -3.322", "H 2.007 0.623 -1.015", "H 0.885 -2.358 -2.203", "H 2.259 -0.759 -1.735", "H -0.235 -3.728 -0.777", "H 2.594 -0.731 0.211", "H 1.367 -1.778 -3.573", "H -0.405 -2.228 -0.441"], "intermediate 2": ["F 1.239 -1.610 3.603", "Si 0.647 -1.102 2.089", "F -0.920 -1.592 2.538", "F 0.974 -2.687 1.461", "O 0.096 -0.622 0.504", "Si -0.645 0.646 -0.093", "O -2.177 0.842 0.425", "Si -3.441 0.130 1.205", "O 0.134 2.057 0.113", "Si 0.774 3.103 1.209", "O -0.725 0.416 -1.735", "Si -1.854 0.796 -2.896", "F 0.366 0.466 2.712", "F 2.271 -0.641 1.664", "O 1.030 -3.211 -1.132", "O 3.113 0.112 -0.719", "O 1.498 -1.022 -2.299", "H -4.677 0.791 0.722", "H -3.507 -1.316 0.890", "H -3.323 0.332 2.667", "H 2.092 2.632 1.688", "H -0.148 3.317 2.348", "H 0.962 4.393 0.500", "H -3.091 0.015 -2.667", "H -2.159 2.244 -2.843", "H -1.256 0.439 -4.201", "H 3.042 1.078 -0.775", "H 1.729 -3.873 -1.255", "H 2.192 -0.533 -1.689", "H 1.322 -1.948 -1.845", "H 2.778 -0.128 0.183", "H 0.651 -0.507 -2.210", "H 1.009 -3.017 -0.161"], "saddle 2": ["F 1.436 -1.838 3.441", "Si 0.648 -1.390 2.021", "F -0.870 -1.717 2.690", "F 0.732 -2.962 1.391", "O -0.180 -0.883 0.440", "Si -0.849 0.560 0.049", "O -2.100 0.922 0.997", "Si -3.082 0.645 2.289", "O 0.244 1.765 0.088", "Si 0.845 2.907 1.128", "O -1.358 0.408 -1.481", "Si -1.140 0.807 -3.064", "F 0.528 0.229 2.523", "F 2.159 -1.035 1.277", "O -0.062 -2.569 -1.281", "O 2.607 0.263 -1.055", "O 1.839 -1.664 -2.792", "H -4.185 1.632 2.204", "H -3.649 -0.721 2.225", "H -2.349 0.845 3.557", "H 2.187 2.502 1.600", "H -0.075 3.114 2.268", "H 0.965 4.167 0.356", "H -1.218 -0.430 -3.873", "H -2.210 1.744 -3.478", "H 0.184 1.447 -3.248", "H 1.952 0.980 -1.022", "H -0.134 -1.720 -0.425", "H 2.140 -0.895 -2.236", "H 0.288 -3.348 -0.815", "H 2.478 -0.211 -0.203", "H 1.568 -1.288 -3.643", "H 0.663 -2.267 -1.928"], "intermediate 3": ["F 0.257 -3.083 1.187", "Si 0.211 -1.596 1.976", "F 0.727 -2.225 3.439", "F 1.825 -1.303 1.481", "O -0.340 -0.850 0.308", "Si -0.789 0.711 -0.020", "O -2.117 1.105 0.793", "Si -3.260 0.888 1.960", "O 0.418 1.741 0.311", "Si 1.031 2.672 1.539", "O -1.080 0.744 -1.606", "Si -0.627 1.240 -3.114", "F -1.417 -1.827 2.350", "F 0.124 -0.014 2.570", "O -0.311 -2.443 -1.616", "O 2.734 -0.037 -0.753", "O 1.840 -1.498 -2.871", "H -4.212 2.017 1.838", "H -3.981 -0.385 1.736", "H -2.647 0.908 3.304", "H 2.222 2.017 2.120", "H 0.001 2.913 2.573", "H 1.433 3.962 0.932", "H -0.829 0.115 -4.052", "H -1.478 2.385 -3.514", "H 0.795 1.653 -3.102", "H 2.254 0.806 -0.756", "H -0.337 -1.531 -0.500", "H 2.525 -2.149 -3.089", "H 0.501 -2.179 -2.136", "H 2.413 -0.495 0.054", "H 2.216 -0.962 -2.126", "H -0.100 -3.303 -1.218"], "held point 2": ["F -1.458 -2.348 -1.932", "Si -1.524 -2.802 -0.366", "F -2.589 -1.520 -0.078", "F -0.398 -4.000 -0.679", "O 0.837 -0.489 -1.019", "Si 1.220 0.249 0.366", "O -0.088 0.645 1.271", "Si -0.815 0.252 2.712", "O 2.005 1.646 0.088", "Si 2.383 2.828 -0.995", "O 2.174 -0.734 1.226", "Si 2.643 -2.274 1.579", "F -2.679 -3.890 -0.010", "F -0.633 -2.314 0.911", "O -0.518 0.809 -2.883", "O -1.596 2.808 0.175", "O -2.814 0.905 -1.449", "H -2.214 -0.148 2.463", "H -0.069 -0.828 3.393", "H -0.801 1.469 3.559", "H 3.523 3.598 -0.448", "H 1.214 3.723 -1.179", "H 2.755 2.227 -2.298", "H 1.845 -2.799 2.710", "H 4.072 -2.225 1.968", "H 2.480 -3.146 0.394", "H -0.967 2.166 0.560", "H -1.419 0.832 -2.464", "H -2.473 1.607 -0.847", "H 0.331 -0.012 -1.738", "H -0.622 0.290 -3.695", "H -2.758 0.077 -0.934", "H -1.046 3.401 -0.361"], "the products' complex": ["F -0.408 1.907 4.023", "Si -0.459 1.840 2.335", "F -1.346 3.265 2.231", "F -1.887 0.895 2.432", "O -0.182 -1.509 0.530", "Si 0.094 -1.076 -1.019", "O -1.156 -0.275 -1.661", "Si -2.274 0.931 -1.718", "O 1.455 -0.200 -1.049", "Si 2.184 1.250 -1.327", "O 0.330 -2.418 -1.904", "Si 0.234 -3.140 -3.381", "F -0.459 1.640 0.653", "F 1.022 2.646 2.259", "O -2.624 -1.515 1.491", "O 3.133 0.306 2.605", "O 0.489 0.211 2.455", "H -1.625 2.242 -1.930", "H -3.100 0.944 -0.491", "H -3.149 0.637 -2.880", "H 2.769 1.761 -0.069", "H 3.272 1.027 -2.310", "H 1.217 2.224 -1.880", "H -1.013 -2.725 -4.068", "H 1.405 -2.753 -4.205", "H 0.232 -4.605 -3.173", "H -2.481 -0.611 1.849", "H 3.508 -0.573 2.432", "H -3.315 -1.415 0.819", "H 3.494 0.869 1.900", "H 1.487 0.285 2.506", "H -1.135 -1.630 0.824", "H 0.287 -0.437 1.724"], "saddle 3": ["F 3.471 -0.790 -0.303", "Si 2.179 -1.285 0.510", "F 2.061 -2.787 0.017", "F 2.701 -1.164 2.008", "O 1.027 -0.271 0.108", "Si -0.257 0.691 0.368", "O -0.442 0.950 1.948", "Si 0.227 1.463 3.372", "O -1.584 0.010 -0.230", "Si -2.652 0.015 -1.495", "O 0.064 2.081 -0.412", "Si -0.146 3.726 -0.331", "F 1.412 -1.465 -2.819", "F -0.612 -2.376 -2.279", "O 1.670 1.220 -2.831", "O -1.394 -3.320 0.047", "O 0.317 -2.327 1.888", "H -0.683 2.459 3.979", "H 0.375 0.292 4.266", "H 1.551 2.071 3.104", "H -1.945 0.297 -2.763", "H -3.336 -1.292 -1.536", "H -3.649 1.085 -1.247", "H -0.068 4.153 1.086", "H 0.935 4.348 -1.124", "H -1.469 4.077 -0.895", "H 0.420 -1.906 -2.540", "H 1.560 0.243 -2.799", "H 1.203 1.544 -2.043", "H -1.317 -4.283 -0.009", "H -1.083 -2.982 -0.832", "H -0.174 -1.785 2.521", "H -0.362 -2.691 1.262"], "intermediate 4": ["F -2.660 -0.961 -0.452", "Si -1.282 -0.088 -0.472", "F -1.960 0.998 -1.555", "F -0.634 -1.083 0.743", "O -0.103 -0.519 -1.548", "Si 1.092 -1.623 -1.571", "O 2.259 -1.251 -0.511", "Si 2.665 -0.437 0.863", "O 1.728 -1.629 -3.061", "Si 1.622 -0.891 -4.533", "O 0.528 -3.111 -1.264", "Si 0.039 -4.129 -0.062", "F -2.073 4.631 2.584", "F -1.344 3.156 4.167", "O -0.285 1.082 2.986", "O -1.096 1.215 0.620", "O -1.755 3.597 0.205", "H 2.219 -1.193 2.055", "H 4.140 -0.309 0.881", "H 2.046 0.907 0.853", "H 0.263 -1.077 -5.095", "H 2.626 -1.522 -5.419", "H 1.907 0.557 -4.395", "H 0.359 -5.509 -0.497", "H -1.422 -4.005 0.142", "H 0.760 -3.826 1.196", "H -0.581 0.276 3.437", "H -1.712 3.900 3.381", "H -0.751 1.113 1.607", "H -0.696 1.842 3.481", "H -1.394 2.199 0.410", "H -2.598 3.666 -0.270", "H -1.908 4.021 1.094"], "saddle 4": ["F 3.721 -0.661 -0.080", "Si 2.151 -0.202 -0.165", "F 2.553 0.866 -1.407", "F 1.829 -1.183 1.187", "O 1.141 -1.077 -1.145", "Si -0.290 -1.815 -0.956", "O -0.772 -2.345 -2.410", "Si -0.543 -2.112 -4.028", "O -1.365 -0.762 -0.346", "Si -2.107 0.698 -0.530", "O -0.223 -3.090 0.039", "Si -0.198 -3.478 1.644", "F -0.980 4.310 1.190", "F -1.226 2.883 2.968", "O 0.175 0.821 2.712", "O 1.515 1.091 0.727", "O 1.130 3.479 -0.226", "H 0.824 -2.536 -4.410", "H -1.546 -2.934 -4.742", "H -0.731 -0.680 -4.361", "H -1.152 1.690 -1.073", "H -2.597 1.130 0.796", "H -3.250 0.551 -1.464", "H -1.167 -4.582 1.844", "H -0.605 -2.316 2.468", "H 1.152 -3.943 2.030", "H -0.402 0.046 2.606", "H -1.106 3.638 2.033", "H 0.844 0.945 1.721", "H -0.425 1.637 2.818", "H 1.412 2.012 0.317", "H 0.367 3.841 0.285", "H 1.870 4.078 -0.042"], "intermediate 5": ["F 2.930 -0.790 2.299", "Si 1.759 -1.159 1.213", "F 2.944 -1.605 0.100", "F 0.589 -0.728 2.408", "O 1.204 0.038 0.200", "Si -0.028 1.086 0.249", "O 0.193 2.233 1.373", "Si 0.483 2.534 2.968", "O -1.452 0.350 0.436", "Si -2.394 -0.720 1.258", "O -0.074 1.841 -1.203", "Si 0.110 3.395 -1.764", "F 1.459 -1.983 -2.975", "F -2.058 -1.836 -1.892", "O -0.639 -0.239 -3.038", "O 0.236 -3.297 -1.376", "O 1.120 -2.707 1.125", "H 0.422 4.002 3.150", "H -0.549 1.884 3.808", "H 1.828 2.042 3.343", "H -3.732 -0.711 0.626", "H -1.825 -2.085 1.205", "H -2.520 -0.289 2.671", "H -0.953 4.259 -1.200", "H 1.441 3.914 -1.371", "H -0.005 3.330 -3.236", "H 0.210 -0.728 -3.111", "H -0.447 0.545 -2.480", "H -1.491 -1.128 -2.359", "H 0.969 -2.564 -2.272", "H -0.662 -2.902 -1.411", "H 0.364 -2.853 1.714", "H 0.567 -3.130 -0.456"], "saddle 5": ["F -0.289 -1.935 -3.489", "Si -0.323 -0.841 -2.205", "F 1.355 -0.979 -2.120", "F -0.335 0.523 -3.149", "O -0.350 -0.087 -0.672", "Si 0.595 0.804 0.254", "O -0.287 1.908 1.057", "Si -1.576 2.927 0.982", "O 1.310 -0.148 1.392", "Si 2.493 0.041 2.545", "O 1.762 1.602 -0.544", "Si 3.118 1.474 -1.472", "F -0.169 -2.799 -1.045", "F -2.541 -1.868 1.945", "O -0.075 -2.555 1.309", "O -3.467 -0.785 0.055", "O -2.019 -1.095 -2.052", "H -2.798 2.172 0.608", "H -1.332 3.986 -0.027", "H -1.754 3.534 2.319", "H 1.998 0.924 3.627", "H 2.796 -1.305 3.076", "H 3.697 0.638 1.922", "H 3.975 2.638 -1.142", "H 2.769 1.527 -2.909", "H 3.855 0.228 -1.162", "H -0.990 -2.322 1.613", "H -0.133 -2.692 0.020", "H 0.458 -1.741 1.447", "H -2.877 -0.899 -0.767", "H -2.951 -1.363 1.090", "H -2.390 -1.683 -2.724", "H -3.525 0.171 0.216"], "intermediate 6": ["F -0.210 1.245 -3.018", "Si -0.684 -0.196 -2.298", "F -1.796 -0.557 -3.519", "F -1.921 0.582 -1.423", "O 0.398 -0.032 -0.932", "Si 0.300 0.854 0.413", "O 0.204 2.441 0.118", "Si -0.034 3.718 -0.890", "O -0.967 0.415 1.354", "Si -2.562 0.815 1.555", "O 1.645 0.563 1.275", "Si 2.260 -0.006 2.691", "F 0.506 -1.082 -3.104", "F 1.913 -3.123 0.904", "O 2.478 -1.687 -0.935", "O -0.744 -2.474 0.971", "O -1.266 -1.865 -1.519", "H -1.374 3.659 -1.513", "H 1.017 3.759 -1.932", "H 0.061 4.944 -0.060", "H -2.863 2.118 0.921", "H -3.419 -0.253 0.996", "H -2.803 0.912 3.015", "H 2.495 1.131 3.614", "H 3.545 -0.681 2.404", "H 1.313 -0.958 3.318", "H 2.175 -2.527 0.101", "H 1.716 -1.043 -1.001", "H 2.475 -2.172 -1.776", "H -0.797 -1.622 1.439", "H -1.050 -2.074 -0.551", "H -2.206 -2.059 -1.654", "H 0.197 -2.745 1.036"], "saddle 6": ["F 0.024 1.370 -3.463", "Si -0.494 0.117 -2.558", "F -1.729 -0.577 -3.397", "F -1.657 1.031 -1.731", "O 0.426 0.054 -1.141", "Si 0.303 0.815 0.295", "O 0.319 2.422 0.136", "Si -0.054 3.839 -0.609", "O -1.027 0.351 1.118", "Si -2.646 0.695 1.227", "O 1.594 0.352 1.147", "Si 2.313 0.057 2.597", "F 0.551 -0.998 -3.243", "F 2.017 -3.017 1.016", "O 2.391 -1.837 -1.057", "O -0.661 -2.545 1.498", "O -1.515 -2.327 -1.164", "H -1.522 3.990 -0.729", "H 0.568 3.884 -1.952", "H 0.490 4.934 0.226", "H -2.898 2.103 0.853", "H -3.416 -0.222 0.358", "H -3.033 0.473 2.640", "H 2.507 1.338 3.318", "H 3.626 -0.572 2.341", "H 1.463 -0.840 3.413", "H 2.175 -2.530 0.131", "H 1.681 -1.154 -1.163", "H 2.298 -2.425 -1.823", "H -0.718 -1.584 1.645", "H -1.237 -2.433 -0.226", "H -2.437 -2.038 -1.110", "H 0.297 -2.726 1.407"]}, "notes_on_the_results": {"doubts": ["The highest point of the climb is held point 1, and no saddle, so the barrier is only a rough one."]}, "run_times": ["search by a learned potential (OrbMol-v2) plus a model of solvation (33 atoms): 938 s on 32 vCPUs (Intel Xeon).", "convergence of saddles, with the descents to their ends, by B3LYP-D4 in C-PCM water, in PySCF, 17 runs (33 atoms): 554 to 2,261 s each on 16 vCPUs (AMD EPYC, Intel Xeon).", "relaxation of the lowest candidates by B3LYP-D4 in C-PCM water, in PySCF, 9 runs (33 atoms): 61 to 1,923 s each on 16 vCPUs (AMD EPYC, Intel Xeon).", "vibrations by B3LYP-D4 in C-PCM water, in PySCF, 32 runs (33 atoms): 582 to 1,254 s each on 32 vCPUs (AMD EPYC, Intel Xeon).", "def2-TZVPD single points in PySCF, in four functionals in SMD water, and in ωB97M-V also in C-PCM and a vacuum, 22 runs (33 atoms): 1,151 to 2,309 s each on 8 vCPUs (AMD EPYC, Intel Xeon).", "search by a learned potential (OrbMol-v2) plus a model of solvation, 3 runs (12 to 21 atoms): 181 to 333 s each on 16 vCPUs (AMD EPYC).", "relaxation of the lowest candidates by B3LYP-D4 in C-PCM water, in PySCF, 2 runs (18 to 21 atoms): 395 to 678 s each on 8 vCPUs (AMD EPYC, Intel Xeon).", "vibrations by B3LYP-D4 in C-PCM water, in PySCF, 2 runs (18 to 21 atoms): 315 to 493 s each on 16 vCPUs (AMD EPYC).", "relaxation of the lowest candidates by B3LYP-D4 in C-PCM water, in PySCF, 3 runs (2 to 12 atoms): 12 to 105 s each on 4 vCPUs (AMD EPYC, Intel Xeon).", "vibrations by B3LYP-D4 in C-PCM water, in PySCF, 3 runs (2 to 12 atoms): 7 to 189 s each on 4 vCPUs (AMD EPYC).", "search by a learned potential (OrbMol-v2) plus a model of solvation, 2 runs (2 to 5 atoms): 11 to 22 s each on 4 vCPUs (AMD EPYC, Intel Xeon).", "def2-TZVPD single points in PySCF, in four functionals in SMD water, and in ωB97M-V also in C-PCM and a vacuum, 5 runs (2 to 21 atoms): 11 to 788 s each on 4 vCPUs (AMD EPYC, Intel Xeon)."]}